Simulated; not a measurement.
{"formula": "CaHf2F11", "space_group": "Ibam", "property": "relaxed structure and formation energy", "method": {"name": "r²SCAN", "program": "dft", "known_error": "On oxides and halides in our tests, it missed measured formation enthalpies by 0.07 eV per atom and volumes by 1% on average. Its competing phases and elements may have used any of our builds. Put on one zero, their energies agreed within 0.13 meV per atom in nine of ten, but about one magnetic run in fifty ended in another state."}, "notes": ["A learned potential took the relaxation's first steps, and DFT finished it. No distortion of lower symmetry was looked for, except any that an order of spins or orbitals brings, so the crystal may be unstable against one.", "The values with spin–orbit coupling rest on a further run, with no atom moved and the spins started along c. All the others leave it out.", "The hull is built from a list of measured and predicted phases of these elements, in the same method. Most of those were relaxed by a learned potential and then loosely by DFT, which in a few left the potential's cell as it was.", "In our tests the cohesive energies of 22 transition metals missed by 0.4 eV per atom on average, and a compound carries its elements' errors in proportion.", "The states at the Fermi level are averaged over about 0.1 eV.", "A label such as F1 counts that element's sites, in the structure's order.", "The formation energy is relative to fcc Ca, hcp Hf and F₂ molecules.", "Our list of phases has no other structure of this formula, so none was compared.", "r²SCAN can give a metal moments that are too large, or that the real one lacks, and can choose the wrong order."], "caution": "Some of these results are doubtful; see the notes after them.", "values": {"formation_energy_eV_per_atom": -3.745, "energy_above_hull_meV_per_atom": 93, "cohesive_energy_eV_per_atom": 5.49, "band_gap_eV": 0.0, "states_at_fermi_level_per_eV_per_atom": 0.73, "unenhanced_sommerfeld_coefficient_mJ_per_K2_per_mol_of_atoms": 1.72, "density_g_per_cm3": 4.82, "volume_Å3_per_atom": 14.9, "magnetic_order": "ferromagnetic", "kind_of_order_is_decided_in_this_method": false, "net_moment_μB_per_formula_unit": 1.0, "formation_energy_with_spin_orbit_eV_per_atom": -3.743, "band_gap_with_spin_orbit_eV": 0.0, "states_at_fermi_level_with_spin_orbit_per_eV_per_atom": 0.73, "dimensions_of_bonding": 3, "is_polar": false, "nearest_neighbours_Å": {"Hf–F": 2.01, "Ca–F": 2.34}, "neighbours": {"Ca": "8 F (4 at 2.34 and 4 at 2.36 Å) [CaF₈ square antiprism]", "Hf": "7 F at 2.01 to 2.10 Å", "F1": "2 Hf at 2.10 Å (180° apart)", "F2": "2 Hf at 2.08 and 2.10 Å (161° apart)", "F3": "1 Hf at 2.02 Å and 1 Ca at 2.34 Å", "F4": "1 Hf at 2.01 Å and 1 Ca at 2.36 Å"}, "lowest_mixture_of_other_formulas": [{"formula": "HfF4", "space_group": "P4_2/m", "share_of_atoms": 0.5, "formation_energy_eV_per_atom": -4.076, "structure_is_by_analogy": true}, {"formula": "Ca5Hf3F22", "space_group": "P2_12_12", "share_of_atoms": 0.429, "formation_energy_eV_per_atom": -4.193, "structure_is_by_analogy": true}, {"formula": "F2", "space_group": "C2/c", "share_of_atoms": 0.071, "formation_energy_eV_per_atom": -0.048, "structure_is_from": "the Materials Project"}], "energy_above_that_mixture_meV_per_atom": 93}, "structure": {"cell": {"a": 7.759, "b": 10.049, "c": 10.703}, "sites": [["Ca", "4a", 0, 0, 0.25], ["Hf", "8j", 0.1357, 0.3197, 0], ["F", "4d", 0.5, 0, 0], ["F", "8j", 0.1285, 0.7174, 0], ["F", "16k", 0.1027, 0.1832, 0.1365], ["F", "16k", 0.2361, 0.0785, 0.368]], "relaxed_in": "r²SCAN", "before_relaxation": {"source": "a calculated one from the Alexandria database", "space_group": "Ibam", "cell": {"a": 7.828, "b": 10.082, "c": 10.868}, "sites": [["Ca", "4a", 0, 0, 0.25], ["Hf", "8j", 0.1363, 0.3193, 0], ["F", "4d", 0.5, 0, 0], ["F", "8j", 0.1269, 0.7183, 0], ["F", "16k", 0.1044, 0.1831, 0.1352], ["F", "16k", 0.2378, 0.0787, 0.3689]]}}, "notes_on_the_results": {"notes": ["Through its 8 F, Ca shares corners with 8 Hf. Through its 7 F, Hf shares corners with 4 Ca and 3 Hf.", "The HfF₄ in the mixture lies 6 meV per atom below a measured form, which is in space group C2/c (COD 1539700).", "The magnetic order is undecided, since a rougher run with opposed spins, which are slight within the atomic spheres, ended near or below parallel spins and wasn't followed up.", "Its Fermi level lies about 0.1 eV below a gap of about 7.4 eV, with 2 holes between them for every 28 atoms. The crystal's carriers and moments are those of holes in its anions' p bands. A functional without exact exchange spreads such holes too far, and so can a hybrid on the same symmetric structure. A real crystal would probably trap them, on single anions or in bonds between two, and not be a magnetic metal."]}, "run_times": {"relaxation_and_ground_state": ["The learned potential PET-MAD, first guess at the structure, which DFT may not use (28 atoms): 19 s on 4 vCPUs (AMD EPYC).", "r²SCAN single point, 2 runs (28 atoms): 16 s (45 k-points, light settings) and 24 s (3×3×3 k-mesh, spin-polarised) on 4 vCPUs (AMD EPYC).", "r²SCAN single point, 9 runs: from 9 s (28 atoms, 45 k-points, spin-polarised, light settings) to 32 s (28 atoms, 256 k-points, spin-polarised) on 16 vCPUs (AMD EPYC), summing to 2.7 min.", "r²SCAN relaxation, 2 runs (28 atoms): 37 s (96 k-points, spin-polarised, 6 steps) and 37 s (256 k-points, 5 steps) on 16 vCPUs (AMD EPYC).", "r²SCAN single point with band energies, 2 runs (28 atoms, 256 k-points, spin-polarised): 42 s (bands at 26 k-points) and 85 s (bands at 123 k-points) on 16 vCPUs (AMD EPYC).", "r²SCAN single point with density of states (28 atoms, 45 k-points, 360-point k-mesh for the density of states, spin-polarised): 30 s on 16 vCPUs (AMD EPYC).", "r²SCAN+SOC single point with density of states (28 atoms, 45 k-points, 360-point k-mesh for the density of states): 2.0 min on 16 vCPUs (AMD EPYC).", "Together these used 2.4 vCPU-hours."]}}